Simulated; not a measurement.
{"formula": "Sr3Ac2UN6", "space_group": "C2/m", "property": "refractive index and optical absorption", "method": {"name": "r²SCAN by independent particles, moved to HSE06's gap, without excitons, local fields, phonons or spin–orbit coupling", "program": "dft", "known_error": "In our tests on 54 crystals with direct gaps over 1.2 eV, it missed the refractive index measured below the gap by 3% on average, while Abbe numbers were about a quarter too high, and absorption near the edge was often only half the measured."}, "notes": ["With an empty 5f shell, the real absorption can begin far under HSE06's gap. UO₃'s begins about 1 eV under it (Wei et al., Chem. Sci. 16, 6744, 2025), and uranyl salts absorb from 2.5 eV (Skrodzki et al., Sci. Rep. 8, 11629, 2018), though our HSE06 gives UO₂F₂ a gap of 5.0 eV. If p, d or f levels of uranium form a band edge, spin–orbit coupling mixes them, which can brighten a weak or forbidden transition, though not one that parity forbids. r²SCAN misplaces the f levels of uranium, so the transitions from or to them are unreliable.", "The onsets share the error of HSE06's gap. In our three tests on gaps that end in an empty f level, HSE06 without spin–orbit coupling lay 0 to 1.1 eV above the measured optical gap.", "Coordinates of k are in the reciprocal axes of the conventional cell.", "The remaining notes are on the crystal's structure and ground state.", "In our tests against measurement, r²SCAN bound U₂N₃ too strongly, by 0.12 to 0.15 eV per atom, though it had UN's formation energy right.", "The gap in r²SCAN is typically 20 to 30% too narrow, by our tests.", "With spin–orbit coupling a gap in r²SCAN is usually too narrow, so it needn't be nearer the real one than the gap without."], "caution": "Some of these results are doubtful; see the notes after them.", "structure": {"cell": {"a": 6.514, "b": 11.351, "c": 6.429, "beta": 109.68}, "sites": [["Sr", "2a", 0, 0, 0], ["Sr", "4g", 0, 0.3437, 0], ["Ac", "4h", 0, 0.1674, 0.5], ["U", "2d", 0, 0.5, 0.5], ["N", "4i", 0.2802, 0, 0.7098], ["N", "8j", 0.2118, 0.3586, 0.7114]], "relaxed_in": "r²SCAN", "starting_structure": "a calculated one from the Alexandria database"}, "values": {"refractive_index_at_long_wavelengths": 2.55, "electronic_permittivity": 6.51, "refractive_index_at_589_nm": 2.85, "refractive_index_at_589_nm_by_polarisation": {"nearly perpendicular to the ab plane": 2.75, "at 3° from a": 2.9, "along b": 2.91}, "birefringence_at_long_wavelengths": 0.097, "birefringence_at_589_nm": 0.16, "abbe_number": null, "onset_of_direct_absorption_at_1_per_μm_eV": 2.31, "onset_above_band_gap_eV": 0.4, "onset_of_direct_absorption_at_10_per_μm_eV": 2.69, "direct_absorption_at_589_nm_per_μm": 0.079, "efficiency_of_an_ideal_solar_cell_0.5_μm_thick_by_direct_absorption_percent": 13.9}, "ground_state": {"method": "r²SCAN", "program": "dft", "energy_above_hull_meV_per_atom": 0, "magnetic_order": "none"}, "notes_on_the_results": {"notes": ["Every transition is moved up by 0.70 eV, which makes the least direct gap 2.07 eV, as in HSE06. The band gap in HSE06 is 1.91 eV, and without phonons nothing is absorbed between the two.", "The transition across r²SCAN's least direct gap, at the zone-boundary point k = (0.5, 0.5, −0.5), is weak: its Kane energy 2|p|²/m is 0.01 eV, as a mean over polarisations. The first transition at that point whose mean Kane energy is 1 eV or more lies 2.67 eV higher.", "The polarisations' onsets lie close together: their spread, from where one reaches 1 per μm to where all do, is 0.08 eV.", "Up to 9 eV, the mean ε₂, smoothed by 0.1 eV, has peaks of 5.3 at 3.6 eV and 6.2 at 5.3 eV.", "Light of 589 nm lies above the direct gap, so the index there is the real part of a complex one, which we haven't tested and which can change fast with the wavelength. The mean index rises by 0.3977 from 656 to 486 nm, for an Abbe number of 4.7, which doesn't count, since the crystal absorbs at or near those wavelengths.", "Sunlight (AM1.5G) offers 16.8 mA/cm² above the band gap of 1.91 eV, of which a film 500 nm thick on a mirror, with no reflection at its front, absorbs 9.5 by direct transitions. With only the radiative loss of a perfect absorber with that gap, a film's efficiency would be 13.9%.", "Spin–orbit coupling, which is left out, narrows the least direct gap by 0.19 eV, and may move the onsets by as much. The absorption at 589 nm could then be much stronger."]}, "run_times": {"this_property": ["HSE06 single point with band energies (12 atoms, 80 k-points, bands at 6 k-points): 4.7 min on 32 vCPUs (Intel Xeon).", "r²SCAN single point with independent-particle optics, 2 runs (12 atoms, 80 k-points): 53 s (1 k-point for the optics, 68 empty bands) and 11 min (96 empty bands, k·p interpolation between the k-points) on 4 vCPUs (Intel Xeon).", "Together these used 3.3 vCPU-hours."]}}